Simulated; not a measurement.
{"formula": "K2NbF6", "space_group": "P4_2/mnm", "property": "refractive index and optical absorption", "method": {"name": "r²SCAN by independent particles, moved to HSE06's gap, without excitons, local fields, phonons or spin–orbit coupling", "program": "dft", "known_error": "We have no test on magnets, and in our tests on 54 other crystals with direct gaps over 1.2 eV, it missed the refractive index measured below the gap by 3% on average."}, "notes": ["The onsets share the error of HSE06's gap. In our one test on a magnet of a 4d or 5d metal HSE06's gap was about 2 eV wider than the measured one, and in 44 magnetic insulators of 3d metals it missed by 0.7 eV on average.", "Coordinates of k are in the reciprocal axes of the conventional cell.", "The remaining notes are on the crystal's structure and ground state.", "r²SCAN can choose the wrong magnetic order, or give one to a crystal that really has none."], "caution": "Some of these results are doubtful; see the notes after them.", "structure": {"cell": {"a": 5.491, "c": 11.387}, "sites": [["K", "4e", 0, 0, 0.334], ["Nb", "2a", 0, 0, 0], ["F", "4f", 0.2498, 0.2498, 0], ["F", "8j", 0.3275, 0.3275, 0.3679]], "relaxed_in": "r²SCAN", "starting_structure": "a calculated one from the Alexandria database"}, "values": {"refractive_index_at_long_wavelengths": 1.41, "electronic_permittivity": 2.0, "refractive_index_at_589_nm": 1.42, "refractive_index_at_589_nm_by_polarisation": {"across c": 1.42, "along c": 1.43}, "birefringence_at_long_wavelengths": 0.009, "birefringence_at_589_nm": 0.011, "abbe_number": null, "onset_of_direct_absorption_at_1_per_μm_eV": 7.62, "onset_above_band_gap_eV": 5.2, "onset_of_direct_absorption_at_10_per_μm_eV": 8.17, "direct_absorption_at_589_nm_per_μm": 0, "efficiency_of_an_ideal_solar_cell_0.5_μm_thick_by_direct_absorption_percent": 0.7}, "ground_state": {"method": "r²SCAN", "program": "dft", "energy_above_hull_meV_per_atom": 36, "magnetic_order": "ferromagnetic", "kind_of_order_is_decided_in_this_method": false}, "notes_on_the_results": {"notes": ["Every transition is moved up by 1.56 eV, which makes the least direct gap 2.43 eV, as in HSE06. That is also its band gap, to within 0.02 eV.", "The transition across r²SCAN's least direct gap, at a point near k = (0.24, 0.24, 0), is forbidden or nearly so: its Kane energy 2|p|²/m is under 0.01 eV. No transition at that point up to 3.0 eV higher has a mean Kane energy of 1 eV.", "Direct absorption that is under 1 per μm, but can still matter in a thick piece, begins at the least direct gap of 2.43 eV.", "Some polarisation reaches 1 per μm at 2.47 eV, and each has done so by 7.61 eV. But they don't all reach it at once until 7.94 eV. By axis, it is first reached at 7.60 eV across c and 2.47 eV along c.", "The mean index doesn't rise from 656 nm to 486, where it is 1.42 and 1.42, so it has no Abbe number.", "Sunlight (AM1.5G) offers 7.2 mA/cm² above the band gap of 2.42 eV, of which a film 500 nm thick on a mirror, with no reflection at its front, absorbs 0.4. With only the radiative loss of a perfect absorber with that gap, a film's efficiency would be 0.7%. That is as uncertain as the absorption near the edge.", "The shift exceeds the gap that it corrects, so the strength of the absorption near the edge is uncertain. Where that absorption is strong, the index is uncertain too, even at long wavelengths. In a magnet one shift for all transitions is crude, and those within an ion's own shell, which colour many such crystals, are missing.", "The remaining notes are on the crystal's structure and ground state.", "Another structure of this formula, one built by analogy with a form of Rb₂NbF₆, in space group P-3m1, lies 22 meV per atom below the crystal.", "The magnetic order is undecided, since the lowest states are too close to rank with confidence.", "Without a U, the gap in r²SCAN of a compound with moments on an open d shell can be several times too narrow."]}, "run_times": {"this_property": ["HSE06 single point with band energies (18 atoms, 18 k-points, bands at 6 k-points, spin-polarised): 37 s on 16 vCPUs (AMD EPYC).", "r²SCAN single point with independent-particle optics (18 atoms, 128 k-points, 151 bands, k·p interpolation between the k-points, spin-polarised): 39 s on 16 vCPUs (Intel Xeon).", "r²SCAN single point with independent-particle optics (18 atoms, 128 k-points, 1 k-point for the optics, 36 empty bands, spin-polarised): 94 s on 16 vCPUs (Intel Xeon).", "Together these used 45 vCPU-minutes."]}}